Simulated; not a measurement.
{"fragment": "WCl5", "formula": "WCl5", "face": "tetragonal WSi₂(112)", "about": "Part of a network of reactions for the thermal atomic layer deposition of WSi2 on itself. The slab was cut from the crystal at rev-vdW-DF2's lattice (a = 3.226, c = 7.858 Å), and is 8.4 Å thick, with its lowest 57% of atoms held and Si outermost. In rev-vdW-DF2 it had the lowest surface energy of 19 endings of 9 low-index faces that aren't polar, each in its smallest cell, at chemical potentials midway between those of the film's equilibria with its two neighbouring solids. In rev-vdW-DF2's tests of this slab with Cl, CO and an adatom, a finer k-mesh than the energies' moved an energy of adsorption by up to 0.005 eV (0.3%), a wider cell (where the site was the same) by 0.04 eV (2.4%), and more held layers by 0.09 eV (5.5%), where the percentages are of those energies' mean size. Its outer atoms shift off their symmetric places, in patterns that lie within 0.02 eV a cell of one another. The film is taken to be this form of the crystal, though it may grow in another, or be amorphous.", "method": "Plane-wave PAW DFT. rev-vdW-DF2 made the structures and vibrations, from starts that learned potentials proposed, and r²SCAN+rVV10, optB88-vdW and RPBE are single points on those structures. optB88-vdW is close kin to rev-vdW-DF2, so their agreement shows little, and RPBE has no dispersion, so it binds large fragments too weakly. A star marks what is adsorbed. Each fragment is alone in its cell on a clean face, where a film that grows is crowded and rough. Energies are electronic, with no zero-point energy unless they say so. The slab is W24Si60, with its lowest 48 atoms held, in a cell of 1.24 nm² by 25 Å, with a dipole correction. Its k-mesh is 2×2 shifted for structures and 3×3 for energies, which are extrapolated from a Gaussian smearing of 0.2 eV. Each energy had a search for lower electronic states. rev-vdW-DF2's also tested for a magnet, and the other methods have spin only where it found one. Free molecules and solids were relaxed in rev-vdW-DF2 too, in cells and meshes of their own, and each method has one cutoff for them and the slab. Atoms count as bonded within 1.22 times the sum of their covalent radii plus 0.1 Å, and hollows of different stacking aren't told apart. Wavenumbers are with the slab held still, so by the reduced mass the stretch of a bond to one of its atoms is too low, by up to about half where that atom is much the lighter.", "search": "The learned potential PET-MAD relaxed 112 starts, which were made by bringing the free molecule down onto the face, and as that could put its centre on the slab, 72 more that were docked. It then tried 96 changes to the lowest. Another learned potential relaxed 144 more starts. DFT relaxed 5 of the proposed structures.", "known_errors": ["Against 9 binding energies of H, O and small molecules on Ru, Rh and Ir, derived from measurements, the mean absolute error was 0.33 eV (29% of the mean size) in rev-vdW-DF2, 0.49 (43%) in r²SCAN+rVV10, 0.33 (29%) in optB88-vdW and 0.29 (25%) in RPBE. In rev-vdW-DF2, all of them were too strong. RPBE's error is mostly that of NH₃ and two alkanes, which it binds too weakly or not at all. In rev-vdW-DF2, 7 differences between them of over 0.2 eV (0.61 on average) were 25% off, and 100% had the right sign. So rev-vdW-DF2 missed our pass mark (0.2 eV and 25%, with differences under 50% off and 85% right in sign). Trends between faces are barely tested. No measured case had a halogen, a precursor or a large ligand, or was on Mo or a compound.", "In all 26 whole reactions that were checked against tabulated enthalpies (of metal halides, carbonyls and RuO₄), all four methods put the way from the gaseous precursor to the film too far uphill, by a mean 1.6 to 1.9 eV a molecule (47% to 57% of the mean size). Their spread doesn't show this error, and how it's shared among the steps is unknown.", "A random 75 early fragments were searched again, about three times as hard and from another seed. In rev-vdW-DF2 that found a state over 0.1 eV lower (3% of a mean formation energy) in 6 of them, by at most 0.8 eV. The larger ones among them had had about 50 to 65 starts on PET-MAD, where later ones have 112."], "first_starts_that_became_something_else_on_PET-MAD": {"WCl3* + 2 Cl*": 1}, "adsorption_energy_eV": {"reaction": "WCl5(g) → WCl5*", "unpaired_electrons_in_the_gas": 1, "rev-vdW-DF2": -2.9, "r²SCAN+rVV10": -3.2, "optB88-vdW": -2.88, "RPBE": -1.32, "range": "1.88 eV, 73% of their mean size (0.32 eV without RPBE)", "signs": "agree"}, "formation_energy_eV": {"reaction": "W(solid) + 5 HCl(g) → WCl5* + 2.5 H2(g)", "rev-vdW-DF2": -3.6, "r²SCAN+rVV10": -3.95, "optB88-vdW": -3.95, "RPBE": -1.85, "range": "2.10 eV, 63% of their mean size (0.35 eV without RPBE)", "signs": "agree"}, "desorption": {"about": "Whole, by detailed balance with an ideal gas, assuming that every collision sticks with no barrier, on 15 sites a nm². It may react sooner. The adsorbate's atoms vibrate harmonically on a rigid slab, with imaginary modes and those under 50 cm⁻¹ raised to that, which understates the entropy of what is loosely bound.", "°C": [200, 300, 400], "rev-vdW-DF2_zero_point_change_on_adsorbing_eV": 0.02, "free_energy_of_adsorption_at_10_Pa_eV": {"rev-vdW-DF2": [-1.45, -1.17, -0.88], "r²SCAN+rVV10": [-1.75, -1.46, -1.18], "optB88-vdW": [-1.44, -1.15, -0.87], "RPBE": [0.13, 0.42, 0.7]}, "log10_rate_constant_per_s": {"rev-vdW-DF2": [-11.9, -6.7, -3.0], "r²SCAN+rVV10": [-15.0, -9.3, -5.3], "optB88-vdW": [-11.7, -6.5, -2.9], "RPBE": [5.0, 7.2, 8.8], "range": [20.0, 16.5, 14.1], "range_without_RPBE": [3.3, 2.8, 2.4]}}, "in_rev-vdW-DF2": {"bonded": "W to 2 Si and 1 W; Cl to 1 Si (×4)", "bonds_to_the_slab_Å": {"W1–Si(s)": [2.46, 2.65], "W1–W(s)": [3.22], "Cl3–Si(s)": [2.48], "Cl4–Si(s)": [2.27], "Cl5–Si(s)": [2.19], "Cl6–Si(s)": [2.28]}, "own_bonds_Å": {"W1–Cl2": 2.38, "W1–Cl3": 2.48, "W1–Cl4": 2.6, "W1–Cl5": 2.67, "W1–Cl6": 2.46}, "bader_charge_e": -1.67, "bader_charges_e": {"W1": 1.25, "Cl2": -0.51, "Cl3": -0.53, "Cl4": -0.62, "Cl5": -0.66, "Cl6": -0.59}, "work_function_eV": {"clean": 4.63, "with_it": 5.44}, "d_band_centre_of_the_bonded_atoms_when_clean_eV": -0.31, "moment_of_the_cell_μB": 0.9, "largest_move_of_a_slab_atom_Å": 0.51, "wavenumbers_cm-1": "52 61 67 90 102 111 123 130 148 154 167 186 197 238 253 275 284 319", "poses_and_their_eV_above_it_on_the_structures_mesh": [["W to 2 Si and 1 W; Cl to 1 Si (×4)", 0.0], ["W to 2 Si and 1 W; Cl to 1 Si (×4)", 0.07], ["W to 2 Si and 2 W; Cl to 1 Si (×4)", 0.14]], "structure_Å": "W1 0.00 0.00 1.69; Cl2 -0.24 -0.10 4.05; Cl3 -0.21 2.43 2.14; Cl4 -2.57 -0.10 2.02; Cl5 -0.41 -2.60 2.14; Cl6 2.38 -0.20 2.30; W(s) 0.46 -1.32 -1.22; Si(s) -0.52 1.00 -0.50; Si(s) 2.09 0.31 0.10; Si(s) -1.02 3.45 0.02; Si(s) -3.72 0.07 0.06; Si(s) -0.78 -3.09 0.04"}, "run_times": ["a search for a fragment's poses with the learned potential PET-MAD (90 atoms): 1,185 s on 16 vCPUs (AMD EPYC).", "relaxations with a learned potential, and not DFT (90 atoms): 29 s on one shared H100.", "rev-vdW-DF2 relaxation of a slab, 6 runs (84 to 90 atoms): 26 to 567 s each on 16 vCPUs (AMD EPYC).", "rev-vdW-DF2 single point on a slab, with a search for lower electronic states, 3 runs (84 to 90 atoms): 16 to 279 s each on 16 vCPUs (AMD EPYC).", "r²SCAN+rVV10 single point on a slab, with a search for lower electronic states, 2 runs (84 to 90 atoms): 82 to 568 s each on 16 vCPUs (AMD EPYC).", "optB88-vdW single point on a slab, with a search for lower electronic states, 2 runs (84 to 90 atoms): 29 to 237 s each on 16 vCPUs (AMD EPYC).", "RPBE single point on a slab, with a search for lower electronic states, 2 runs (84 to 90 atoms): 19 to 148 s each on 16 vCPUs (AMD EPYC).", "rev-vdW-DF2 force constants of an adsorbate by finite differences in the DFT code (90 atoms): 801 s on 16 vCPUs (AMD EPYC)."]}